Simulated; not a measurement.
{"material": "amorphous SiO₂/largely crystalline HfO₂ with an oxide layer of 50% Ba and 50% La, at 3.6×10¹⁴ cations/cm²", "family": "thinner and thicker dipole layers between amorphous silica and largely crystalline hafnia", "design": {"dopant": "La", "codopant": "Ba", "share": 50, "cations": 4}, "added_cations_1e14_per_cm2": {"Ba": 1.81, "La": 1.81}, "method": "Learned potentials made this structure. NEP89 quenched the two films, and PET-MAD relaxed them, and then, with every mass set to 25 u, melted the middle of the stack at 5000 K, held it at 3200 K for 4.5 ps, cooled it to 1400 K in 9 ps and then to 100 K, and relaxed it. r²SCAN at 500 eV (PAW, Γ point, dipole correction) then relaxed it for up to 12 steps, towards 0.12 eV/Å. Atoms tagged 0 stayed where the potentials put them, and those tagged 2 moved as one body. The undoped stacks' and crystalline oxides' values were calculated beforehand in the DFT code, with the same PAW files. A threshold shift is the vacuum step of a blank, which is the same stack with a layer of HfO₂, less this stack's. The blank's layer has as many cations as this one. What HSE06 adds to the blank is taken from a blank with eight. No cell was tested for whether bonds still join the silica to the hafnia.", "check_against_measurements": "At this dose the method failed its check. With La, Al and Y, mean shifts from the blank were 0.165 V off, where predicting no shift gives 0.166, though the three came out in the measured order. From the stack with no layer, which wasn't the check's zero, they were 0.05 V off. The measured values were interpolated or scaled from other doses, and the other elements and quantities are unchecked at this one. No measured shift was compared for Ba. Measured with La alone, in other stacks: −55 mV for each 10¹⁴/cm² (Suarez-Segovia et al., IEEE Electron Device Letters), and −0.35 V from a cap of unknown dose (Sato et al., VLSI Symposium 2008).", "limits": "There is no silicon channel, gate metal or fixed charge, and the layer was put at the interface by hand. The potentials have no explicit long-range electrostatics. PET-MAD's energies favour large dipoles more than r²SCAN's do, so it probably exaggerates differences between layers. The slab's free faces can set its gap. The melt's height is fixed by an assumed volume for each oxide, which the added thickness mostly repeats.", "note": "This is one small glass. Its step scatters from glass to glass by 0.6 to 1.2 V, depending on the layer, so only the mean of many is a prediction. A state's shares are as the DFT code divides it among the atoms, and another division would give other shares.", "zero_of_the_shifts": "The blank only adds HfO₂ to HfO₂, which should shift nothing, yet its vacuum step lies 0.21 ± 0.05 V from that of the stack with no layer, for an unknown cause. So the zero of these shifts is unsure by about that much, and those from the blank were mostly more negative than the measured ones.", "threshold_shift_of_all_cells_V": {"mean": -0.642, "standard_error": 0.069, "cells": 128, "mean_from_the_stack_with_no_layer": -0.429}, "r2SCAN": {"vacuum_step_hafnia_less_silica_eV": -1.066, "slab_gap_eV": 3.978, "highest_filled_state_shares": {"Si": 0.02, "O": 0.95, "Hf": 0.02, "La": 0.01, "Ba": 0.0}, "lowest_empty_state_shares": {"Si": 0.0, "O": 0.42, "Hf": 0.56, "La": 0.01, "Ba": 0.01}, "threshold_shift_V": -1.342, "largest_force_left_eV_per_angstrom": 0.078, "dopants": {"Ba": {"effective_coordination_number": 4.86, "oxygen_bond_angstrom": 2.703, "share_of_its_oxygens_on_Si": 0.5, "share_of_its_oxygens_on_Hf": 0.6}, "La": {"effective_coordination_number": 5.14, "oxygen_bond_angstrom": 2.454, "share_of_its_oxygens_on_Si": 0.33, "share_of_its_oxygens_on_Hf": 0.67}}, "Si_O_Si_bridges": 44, "oxygens_on_one_Si": 8, "O_O_bonds": 0}, "structure_from_the_learned_potentials": {"cell_angstrom": [10.5, 10.5, 28.0], "elements": "Si O O O O O Si O O O O O Si Si O Si O O O Si O O O Si O Si Si Si O O Si Si O Si Si Si O O O Si Si O Si O O Si O O O O O Si O Si O O O O Si O Si O Si O O O O O O O O O O O O O O O Hf Hf O O O O O Hf Hf Hf Hf O O O O O O O Hf O Hf Hf O Hf O Hf Hf O O O O O Hf O O O O O O Hf O O O Hf O O Hf Hf O Hf O O Hf O Hf Hf O Hf O O O O O O Hf Hf La Ba O La O O O Ba O", "tags": "110111110011111110000100100001110110001000001000001010101010001011100111111222121221212111212211212222212221112112122112121111122212212211122211111111111", "positions_angstrom": [[0.101, 3.474, 10.771], [0.835, 5.932, 12.208], [5.498, 1.942, 7.685], [6.084, 7.373, 11.16], [6.443, 1.599, 14.111], [3.788, 7.861, 9.815], [2.642, 6.863, 9.292], [6.933, 5.314, 12.194], [8.62, 5.064, 6.585], [3.021, 6.167, 7.891], [4.524, 1.687, 12.189], [5.677, 9.686, 13.674], [5.169, 8.481, 10.396], [6.948, 0.038, 14.076], [1.551, 0.679, 17.239], [6.876, 5.8, 13.789], [4.681, 3.404, 14.184], [2.45, 4.68, 5.682], [6.457, 4.384, 7.914], [3.416, 8.642, 6.146], [3.221, 0.674, 7.325], [7.684, 5.883, 9.392], [1.993, 8.897, 6.942], [6.089, 3.212, 6.863], [2.64, 5.652, 10.342], [8.752, 9.887, 7.207], [2.376, 6.126, 6.376], [6.188, 8.374, 7.697], [5.011, 3.895, 5.859], [3.881, 1.492, 9.76], [2.152, 5.041, 11.72], [3.813, 0.634, 11.162], [9.232, 0.253, 5.908], [7.302, 6.318, 10.94], [9.964, 5.619, 11.371], [0.744, 7.982, 7.469], [3.233, 3.182, 7.678], [9.786, 8.64, 7.38], [1.186, 7.586, 9.018], [7.53, 5.58, 7.701], [8.826, 3.444, 6.486], [0.48, 1.343, 7.525], [0.002, 1.269, 5.966], [3.533, 9.895, 5.116], [1.588, 3.498, 11.452], [3.462, 3.5, 6.078], [7.404, 2.807, 6.015], [4.726, 8.61, 7.079], [8.807, 0.345, 8.526], [3.287, 2.171, 5.172], [4.745, 2.849, 16.944], [3.953, 1.818, 8.227], [9.608, 4.064, 11.99], [2.821, 0.724, 5.719], [3.282, 5.104, 12.812], [9.991, 2.781, 5.559], [4.836, 9.857, 11.1], [9.069, 2.975, 8.028], [4.006, 4.859, 14.246], [6.768, 6.92, 7.279], [9.789, 1.638, 8.586], [0.836, 6.633, 6.538], [4.834, 1.852, 13.746], [7.237, 9.408, 7.033], [2.342, 0.2, 11.489], [10.268, 2.042, 10.107], [10.417, 4.889, 9.937], [3.229, 7.18, 5.465], [1.272, 0.677, 5.205], [8.858, 6.759, 11.414], [8.329, 10.096, 13.348], [6.203, 8.807, 9.209], [8.934, 8.773, 19.258], [10.323, 7.542, 14.374], [9.104, 5.315, 19.163], [10.108, 5.34, 22.835], [2.05, 5.346, 22.874], [7.618, 3.597, 21.066], [3.092, 1.765, 16.418], [0.902, 0.09, 22.455], [9.425, 0.553, 17.778], [10.145, 3.589, 20.878], [2.052, 8.839, 22.874], [6.157, 8.561, 18.021], [4.852, 5.352, 22.816], [0.512, 0.066, 18.867], [3.483, 8.844, 21.34], [0.326, 3.832, 18.866], [2.417, 5.685, 17.306], [0.897, 8.629, 18.086], [4.854, 1.851, 22.818], [6.721, 0.676, 18.342], [10.144, 7.091, 20.878], [4.893, 7.096, 20.858], [9.386, 2.434, 14.721], [7.342, 10.031, 15.668], [8.736, 5.347, 21.362], [8.966, 8.049, 16.748], [8.735, 1.847, 21.362], [0.903, 7.092, 22.457], [7.621, 7.099, 21.067], [6.143, 0.1, 22.45], [4.852, 8.849, 22.814], [0.855, 8.416, 15.946], [0.904, 3.591, 22.457], [2.364, 0.092, 21.056], [4.892, 3.595, 20.861], [3.877, 8.782, 19.311], [3.878, 7.037, 17.118], [3.567, 5.484, 19.232], [6.145, 3.598, 22.449], [10.009, 3.407, 17.103], [10.308, 10.07, 15.311], [7.292, 5.349, 22.879], [4.089, 0.027, 16.973], [2.367, 3.595, 21.059], [10.108, 8.848, 22.834], [8.697, 8.526, 14.692], [2.894, 5.069, 15.38], [2.054, 1.841, 22.874], [7.91, 4.912, 14.663], [6.145, 7.099, 22.446], [2.403, 3.675, 17.795], [1.087, 5.719, 18.918], [5.06, 6.972, 18.715], [4.421, 3.684, 18.707], [2.456, 8.668, 14.979], [3.484, 1.844, 21.342], [7.295, 1.851, 22.884], [7.617, 0.101, 21.068], [4.902, 10.467, 18.741], [7.292, 8.85, 22.88], [3.483, 5.346, 21.342], [7.858, 9.642, 17.7], [2.364, 7.094, 21.055], [8.735, 8.85, 21.36], [7.306, 7.34, 14.004], [0.734, 1.953, 19.369], [3.879, 1.741, 19.246], [4.891, 0.097, 20.861], [10.112, 1.841, 22.83], [10.143, 0.088, 20.875], [10.028, 7.049, 18.561], [10.406, 1.51, 16.124], [4.584, 8.823, 15.42], [0.518, 0.564, 12.93], [5.309, 5.842, 14.35], [10.24, 4.556, 14.798], [5.87, 5.104, 18.315], [0.642, 6.383, 16.59], [3.815, 1.026, 14.666], [7.182, 3.148, 16.436], [1.493, 2.368, 15.242]]}, "structure_after_r2SCAN": {"cell_angstrom": [10.5, 10.5, 28.0], "elements": "Si O O O O O Si O O O O O Si Si O Si O O O Si O O O Si O Si Si Si O O Si Si O Si Si Si O O O Si Si O Si O O Si O O O O O Si O Si O O O O Si O Si O Si O O O O O O O O O O O O O O O Hf Hf O O O O O Hf Hf Hf Hf O O O O O O O Hf O Hf Hf O Hf O Hf Hf O O O O O Hf O O O O O O Hf O O O Hf O O Hf Hf O Hf O O Hf O Hf Hf O Hf O O O O O O Hf Hf La Ba O La O O O Ba O", "tags": "110111110011111110000100100001110110001000001000001010101010001011100111111222121221212111212211212222212221112112122112121111122212212211122211111111111", "positions_angstrom": [[0.109, 3.394, 10.8], [0.939, 5.862, 12.159], [5.498, 1.942, 7.685], [6.116, 7.307, 11.168], [6.367, 1.089, 14.12], [3.809, 7.804, 9.818], [2.648, 6.828, 9.306], [6.88, 5.118, 12.103], [8.62, 5.064, 6.585], [3.021, 6.167, 7.891], [4.483, 1.543, 12.193], [5.502, 9.204, 13.691], [5.186, 8.416, 10.414], [6.81, -0.494, 14.079], [1.458, 0.005, 17.154], [6.823, 5.417, 13.748], [4.833, 3.08, 14.218], [2.45, 4.68, 5.682], [6.457, 4.384, 7.914], [3.416, 8.642, 6.146], [3.221, 0.674, 7.325], [7.712, 5.869, 9.386], [1.993, 8.897, 6.942], [6.089, 3.212, 6.863], [2.699, 5.589, 10.325], [8.752, 9.887, 7.207], [2.376, 6.126, 6.376], [6.188, 8.374, 7.697], [5.011, 3.895, 5.859], [3.873, 1.455, 9.752], [2.216, 4.918, 11.679], [3.748, 0.555, 11.131], [9.232, 0.253, 5.908], [7.304, 6.217, 10.95], [10.004, 5.532, 11.469], [0.744, 7.982, 7.469], [3.233, 3.182, 7.678], [9.786, 8.64, 7.38], [1.195, 7.568, 9.02], [7.53, 5.58, 7.701], [8.826, 3.444, 6.486], [0.48, 1.343, 7.525], [0.002, 1.269, 5.966], [3.533, 9.895, 5.116], [1.632, 3.4, 11.349], [3.462, 3.5, 6.078], [7.404, 2.807, 6.015], [4.726, 8.61, 7.079], [8.807, 0.345, 8.526], [3.287, 2.171, 5.172], [4.688, 2.24, 16.931], [3.953, 1.818, 8.227], [9.709, 3.96, 12.107], [2.821, 0.724, 5.719], [3.338, 4.784, 12.776], [9.991, 2.781, 5.559], [4.799, 9.796, 11.08], [9.069, 2.975, 8.028], [3.996, 4.454, 14.226], [6.768, 6.92, 7.279], [9.789, 1.638, 8.586], [0.836, 6.633, 6.538], [4.8, 1.518, 13.757], [7.237, 9.408, 7.033], [2.262, 0.146, 11.428], [10.224, 1.982, 10.125], [10.344, 4.805, 9.998], [3.229, 7.18, 5.465], [1.272, 0.677, 5.205], [8.849, 6.629, 11.504], [8.182, 9.595, 13.312], [6.209, 8.766, 9.219], [8.907, 8.148, 19.219], [10.24, 6.915, 14.358], [9.07, 4.669, 19.128], [10.09, 4.674, 22.812], [2.032, 4.68, 22.851], [7.6, 2.932, 21.043], [3.005, 1.176, 16.42], [0.884, -0.576, 22.431], [9.342, -0.106, 17.658], [10.127, 2.924, 20.854], [2.034, 8.173, 22.851], [6.099, 7.862, 17.899], [4.834, 4.686, 22.792], [0.386, -0.602, 18.786], [3.465, 8.179, 21.316], [0.249, 3.192, 18.816], [2.375, 5.054, 17.29], [0.859, 7.977, 18.037], [4.836, 1.185, 22.794], [6.647, -0.01, 18.396], [10.126, 6.426, 20.855], [4.875, 6.431, 20.834], [9.365, 1.843, 14.594], [7.25, 9.481, 15.649], [8.718, 4.682, 21.339], [8.922, 7.499, 16.683], [8.717, 1.182, 21.338], [0.885, 6.426, 22.433], [7.603, 6.434, 21.043], [6.125, -0.566, 22.426], [4.834, 8.183, 22.79], [0.84, 7.805, 15.889], [0.886, 2.925, 22.433], [2.346, -0.574, 21.033], [4.874, 2.929, 20.838], [3.856, 8.109, 19.276], [3.886, 6.33, 17.116], [3.53, 4.83, 19.204], [6.127, 2.933, 22.426], [9.869, 2.776, 17.072], [10.33, 9.487, 15.142], [7.274, 4.684, 22.856], [4.066, -0.582, 16.875], [2.349, 2.929, 21.036], [10.09, 8.182, 22.81], [8.699, 8.051, 14.665], [2.834, 4.52, 15.325], [2.036, 1.175, 22.85], [7.827, 4.449, 14.555], [6.127, 6.433, 22.423], [2.331, 3.035, 17.766], [1.048, 5.079, 18.894], [5.05, 6.3, 18.709], [4.382, 3.034, 18.696], [2.503, 7.865, 15.032], [3.466, 1.178, 21.319], [7.277, 1.185, 22.861], [7.599, -0.565, 21.044], [4.803, 9.818, 18.684], [7.274, 8.185, 22.856], [3.465, 4.681, 21.318], [7.775, 9.005, 17.675], [2.346, 6.429, 21.031], [8.717, 8.184, 21.337], [7.212, 6.945, 14.048], [0.596, 1.292, 19.275], [3.806, 1.08, 19.209], [4.873, -0.568, 20.837], [10.094, 1.176, 22.807], [10.125, -0.578, 20.852], [9.999, 6.404, 18.518], [10.331, 0.917, 16.05], [4.675, 8.051, 15.438], [0.211, 0.105, 12.697], [5.253, 5.504, 14.352], [10.215, 3.99, 14.802], [5.856, 4.43, 18.335], [0.579, 5.765, 16.58], [3.697, 0.745, 14.6], [7.088, 2.698, 16.348], [1.393, 1.894, 15.307]]}, "run_times": ["melt and quench of 2 cells with the learned potential PET-MAD, 64 runs (153 atoms): 1,863 to 4,908 s each on 4 vCPUs (AMD EPYC, Intel Xeon).", "r²SCAN relaxation, 128 runs (153 atoms): 119 to 816 s each on 16 vCPUs (AMD EPYC, Intel Xeon).", "HSE06 single point, 4 runs (153 atoms): 329 to 444 s each on 16 vCPUs (AMD EPYC)."]}